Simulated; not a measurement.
{"formula": "Sr4Al6O12(SO4)", "space_group": "I-43m", "property": "surface energy and band edges", "of": {"face": "(1 1 1)", "terminations": ["3 Sr (out of Sr3Al6O), with 3 O at 0.81 Å beneath it as cut", "3 O, with Al6O (out of Sr3Al6O) at 0.30 Å and Sr at 0.52 Å beneath it as cut"]}, "method": {"name": "r²SCAN on a slab", "program": "dft"}, "notes": ["The cut isn't flat, but goes round some atoms.", "The cut breaks 8.3 Sr–O (2.42 to 2.73 Å) and 3.8 Al–O (1.74 Å) bonds per nm², for the two new faces together.", "The slab's two sides differ, so its energy and stress are their means, and any pair of numbers is in the order of the terminations.", "The slab is bare and stoichiometric. A learned potential (PET-OMat) chose its cut.", "The remaining notes are on the crystal's structure and ground state.", "The gap in r²SCAN is typically 20 to 30% too narrow, by our tests."], "caution": "Some of these results are doubtful; see the notes after them.", "structure": {"cell": {"a": 9.494}, "sites": [["Sr", "8c", 0.2374, 0.2374, 0.2374], ["Al", "12d", 0.25, 0.5, 0], ["S", "2a", 0, 0, 0], ["O", "8c", 0.0899, 0.0899, 0.0899], ["O", "24g", 0.1588, 0.1588, 0.4902]], "relaxed_in": "r²SCAN", "starting_structure": "a calculated one from the Open Quantum Materials Database", "slab": {"atoms": 162, "thickness_A": 16.4, "surface_cell": {"a": 13.43, "b": 13.43, "gamma": 60.0}}}, "values": {"mean_surface_energy_J_per_m2": null, "ionisation_energy_eV": null, "electron_affinity_eV": null}, "ground_state": {"method": "r²SCAN", "program": "dft", "energy_above_hull_meV_per_atom": 9, "magnetic_order": "none"}, "notes_on_the_results": {"notes": ["As cut, the slab has an electric field inside, from a polar cut or from charge that passes between its sides, and it wasn't relaxed. Another termination of this face needn't have one. Such a field tilts a slab's levels, and makes its energy depend on its thickness. So its figures are unreliable, and none is given as a value.", "The remaining notes are on the crystal's structure and ground state.", "The crystal lies 9 meV per atom above another structure of this formula, in space group Aem2."], "on_the_method": {"known_error": "None applies, since it gives no value."}}, "run_times": {"this_property": ["The learned potential PET-OMat, first guess at the structure, which DFT may not use (27 atoms): 10 s on 4 vCPUs (AMD EPYC).", "The learned potential PET-OMat, screening and relaxations of candidate slabs, 8 runs: from 8 s (at most 128 atoms) to 8.4 min (at most 128 atoms, 5 faces) on 16 vCPUs, summing to 42 min.", "r²SCAN single point, 24 runs: from 6 s (27 atoms, 36 k-points) to 18 min (135 atoms, 35 k-points, cell with vacuum) on 16 vCPUs, summing to 76 min.", "r²SCAN single point, 4 runs (27 atoms): from 33 s (54 k-points) to 90 s (48 k-points) on 4 vCPUs (Intel Xeon), summing to 4.0 min.", "r²SCAN relaxation in a fixed cell, 2 runs (4 k-points, cell with vacuum): 49 s (81 atoms, 10 steps) and 3.3 min (135 atoms, 9 steps) on 16 vCPUs.", "r²SCAN single point with band energies (135 atoms, 6 k-points, bands at 17 k-points, cell with vacuum): 1.9 min on 16 vCPUs (AMD EPYC).", "r²SCAN single point with band energies (27 atoms, 3×3×3 k-mesh, bands at 1 k-point): 22 s on 4 vCPUs (Intel Xeon).", "HSE06 single point (27 atoms, 3×3×3 k-mesh): 10 s on 16 vCPUs (AMD EPYC).", "Together these used 33 vCPU-hours.", "These runs were for 7 cuts of its faces together."]}}